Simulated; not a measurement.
{"formula": "FeRh4AgGa2", "space_group": "P4/mmm", "property": "magnetocrystalline anisotropy and orbital moments", "method": {"name": "r²SCAN with spin–orbit coupling, in the projected form, by second variation, summed by tetrahedra", "program": "dft", "known_error": "On 20 ferromagnetic metals in our tests, given their measured structures and orders, it had the measured easy direction for 16 and the anisotropy constant within a factor of two for 10, but another order can reverse its sign. r²SCAN has no unique form for spins that can tilt. On 60 random magnets with small cells, in the DFT code but with smearing, older PAW data and coarser k-meshes, the spin–orbit part in its multicollinear form, which we trust less, differed from the projected form's by a median of 21%, and had the other sign for 6. In the projected form, second variation came within 10% of self-consistent runs for 56 of the 58 of those that had both."}, "notes": ["The anisotropy is for 0 K, and includes the dipolar energy. We haven't tested the orbital moments against measurements.", "The remaining notes are on the crystal's structure and ground state.", "r²SCAN puts the magnetic metals Cr, Fe and Co too low in energy beside many of their compounds, so one that has been made can seem unstable, most of all where that element is among its competing phases.", "r²SCAN can give a metal moments that are too large, or that the real one lacks, and can choose the wrong order."], "values": {"anisotropy_constant_MJ_per_m3": -1.05, "anisotropy_energy_meV_per_magnetic_atom": -0.74, "easy_plane_at_right_angles_to": "c", "direction_is_clear_of_the_k_point_error": true, "field_that_turns_it_out_of_the_plane_T": 5.3, "spin_magnetisation_T": 0.5, "orbital_moments_μB": {"spins along c": {"Fe": 0.059, "Rh": 0.02}, "spins along a": {"Fe": 0.053, "Rh": 0.026}}}, "structure": {"cell": {"a": 4.248, "c": 6.194}, "sites": [["Fe", "1a", 0, 0, 0], ["Rh", "4i", 0, 0.5, 0.2355], ["Ag", "1d", 0.5, 0.5, 0.5], ["Ga", "1b", 0, 0, 0.5], ["Ga", "1c", 0.5, 0.5, 0]], "relaxed_in": "r²SCAN", "starting_structure": "a calculated one from the Open Quantum Materials Database"}, "ground_state": {"method": "r²SCAN", "program": "dft", "energy_above_hull_meV_per_atom": 65, "magnetic_order": "ferromagnetic"}, "notes_on_the_results": {"notes": ["Spin–orbit coupling is added to the collinear state by second variation. In r²SCAN the spin moments within atomic spheres are Fe 3.42, Rh 0.41 μB. The magnetic atoms are taken to be those of Fe.", "The spins lie in the plane at right angles to c. Along c they cost 0.74 meV per magnetic atom more, so K = −1.05 MJ/m³, to within about 0.04 from the k-points and how they are summed.", "In meV per magnetic atom, the energy along a less that along c is made of −0.68 from spin–orbit coupling in second variation with smearing, −0.04 from removing the smearing and −0.02 from the dipolar fields between the atoms (without a sample's shape). Half the change in each element's spin–orbit energy is Fe +0.06, Rh −0.80, Ag +0.06, Ga +0.03. That splits what two elements cause together equally between them, and would add up to the first part if second order were exact.", "Orbital moments are means over a site's atoms, projected on orthogonalised (Löwdin) atomic orbitals, in second variation, and positive where parallel to the atom's spin.", "As a magnet it has no easy axis, and so no magnetic hardness.", "The dipolar part is summed over the spin density of the run without spin–orbit coupling. It leaves out each atom's field on itself, taking an atom to be all the points that lie nearest to it.", "In its projected form, r²SCAN sees the spin density only along the direction that is being tested, so a tilt of the spins away from that direction has no exchange field.", "The finest k-mesh has 3,456 points. The directions' energies are summed on it by tetrahedra, which have no smearing but converge more slowly with the k-mesh. The density, the spin and orbital moments and the elements' shares have a Gaussian smearing of 0.1 eV. The PAW data and the cutoff, of 561 eV, are the defaults of the DFT code."]}, "run_times": {"this_property": ["r²SCAN single point (8 atoms, 432 k-points, spin-polarised): 20 s on 4 vCPUs (Intel Xeon).", "NumPy and SciPy, dipolar sum over the spin density: 4 s on 4 vCPUs (Intel Xeon).", "r²SCAN single point with force-theorem magnetic anisotropy, continued from the converged state (8 atoms, 432 k-points, 3,456-point k-mesh for the non-self-consistent bands, spin-polarised): 3.6 min on 4 vCPUs (Intel Xeon).", "Together these used 16 vCPU-minutes."]}}